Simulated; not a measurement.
{"formula": "Ca2Ti6O11N2", "space_group": "Cm", "property": "spin–orbit splittings at the band edges", "method": {"name": "r²SCAN with spin–orbit coupling", "program": "dft", "known_error": "In our tests on 11 semiconductors with no atom heavier than tellurium, r²SCAN's split-off energies were typically 5% under the measured ones (in Carrier and Wei, arXiv:cond-mat/0403409), while its gaps are usually too narrow, and its spin splittings have had only one test against measurement (Sakano et al., arXiv:1205.3005)."}, "notes": ["The bands, and so the gap, were made self-consistent with spin–orbit coupling, with no atom moved.", "Coordinates of k are in the reciprocal axes of the conventional cell.", "The remaining notes are on the crystal's structure and ground state.", "The gap in r²SCAN is typically 20 to 30% too narrow, by our tests."], "caution": "The crystal's structure or ground state is in some doubt; see the notes after the results.", "values": {"r²SCAN_gap_without_the_coupling_eV": 2.41, "r²SCAN_gap_with_the_coupling_eV": 2.41, "valence_top_at": "near k = (0.08, 0.33, −0.04)", "conduction_bottom_at": "Γ", "valence_spin_splitting_meV": 3, "conduction_spin_splitting_meV": 0, "conduction_spin_splitting_coefficient_α_eV_Å": "under 0.05"}, "structure": {"cell": {"a": 14.824, "b": 3.735, "c": 9.497, "beta": 101.16}, "sites": [["Ca", "2a", 0, 0, 0], ["Ca", "2a", 0.0825, 0, 0.5377], ["Ti", "2a", 0.3088, 0, 0.0493], ["Ti", "2a", 0.3665, 0, 0.3762], ["Ti", "2a", 0.4213, 0, 0.6986], ["Ti", "2a", 0.6588, 0, 0.8742], ["Ti", "2a", 0.6914, 0, 0.2405], ["Ti", "2a", 0.7685, 0, 0.555], ["O", "2a", 0.1734, 0, 0.9176], ["O", "2a", 0.2284, 0, 0.2306], ["O", "2a", 0.2845, 0, 0.5771], ["O", "2a", 0.3792, 0, 0.922], ["O", "2a", 0.4074, 0, 0.2063], ["O", "2a", 0.5326, 0, 0.8315], ["O", "2a", 0.5893, 0, 0.1073], ["O", "2a", 0.6499, 0, 0.4153], ["O", "2a", 0.6758, 0, 0.6935], ["O", "2a", 0.7703, 0, 0.0481], ["O", "2a", 0.8881, 0, 0.706], ["N", "2a", 0.4688, 0, 0.5328], ["N", "2a", 0.8249, 0, 0.3929]], "relaxed_in": "r²SCAN", "starting_structure": "a calculated one from the Alexandria database"}, "ground_state": {"method": "r²SCAN", "program": "dft", "energy_above_hull_meV_per_atom": 88, "magnetic_order": "none"}, "notes_on_the_results": {"notes": ["Without the coupling, neither edge is a threefold level that lies clear of the other bands, so no split-off energy is given.", "Spins at the valence edge: the band's two branches lie 2.8 meV apart. The edge is a valley away from the k-points at which time reversal makes them meet, so it has no linear coefficient.", "Spins at the conduction edge: the band's two branches lie within 1 meV of each other. Near Γ they have no splitting that is linear in k, or one with a coefficient under 0.05 eV Å. The fit gives about 0.007, which is too small to be resolved here.", "The remaining notes are on the crystal's structure and ground state.", "Another structure of this formula, one from the Materials Project in space group Cm too but with its atoms arranged differently, lies 19 meV per atom below the crystal."]}, "run_times": {"this_property": ["r²SCAN+SOC single point with band energies (21 atoms, 36 k-points, with a search for the band edges over many further k-points): 2.8 min on 16 vCPUs (Intel Xeon)."]}}